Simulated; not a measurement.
{"formula": "Cu3SbSe4", "space_group": "I-42m", "property": "relaxed structure and formation energy", "method": {"name": "r²SCAN", "program": "dft", "known_error": "On compounds other than oxides and halides in our tests, it missed measured formation enthalpies by 0.06 eV per atom and volumes by 1.6% on average. Its competing phases and elements may have used any of our builds. Put on one zero, their energies agreed within 0.13 meV per atom in nine of ten, but about one magnetic run in fifty ended in another state."}, "notes": ["A learned potential took the relaxation's first steps, and DFT finished it. No distortion of lower symmetry was looked for, except any that an order of spins or orbitals brings, so the crystal may be unstable against one.", "The values with spin–orbit coupling rest on a further run, with no atom moved. All the others leave it out.", "The hull is built from a list of measured and predicted phases of these elements, in the same method. Most of those were relaxed by a learned potential and then loosely by DFT, which in a few left the potential's cell as it was.", "In our tests the cohesive energies of 22 transition metals missed by 0.4 eV per atom on average, and a compound carries its elements' errors in proportion.", "The states at the Fermi level are averaged over about 0.1 eV.", "A label such as Cu1 counts that element's sites, in the structure's order.", "The formation energy is relative to fcc Cu, rhombohedral Sb and trigonal Se.", "r²SCAN puts Cu's and Ag's filled d levels too high, so such a compound's gap is typically 0.6 to 1.1 eV too narrow, and can close."], "structure": {"cell": {"a": 5.665, "c": 11.284}, "sites": [["Cu", "2a", 0, 0, 0], ["Cu", "4d", 0, 0.5, 0.25], ["Sb", "2b", 0, 0, 0.5], ["Se", "8i", 0.2343, 0.2343, 0.1336]], "relaxed_in": "r²SCAN", "before_relaxation": {"source": "a measured one from the Crystallography Open Database", "space_group": "I-42m", "cell": {"a": 5.661, "c": 11.28}, "sites": [["Cu", "2a", 0, 0, 0], ["Cu", "4d", 0, 0.5, 0.25], ["Sb", "2b", 0, 0, 0.5], ["Se", "8i", 0.2421, 0.2421, 0.1313]]}}, "values": {"formation_energy_eV_per_atom": -0.233, "energy_above_hull_meV_per_atom": 0, "cohesive_energy_eV_per_atom": 3.28, "band_gap_eV": 0.0, "states_at_fermi_level_per_eV_per_atom": 0.24, "unenhanced_sommerfeld_coefficient_mJ_per_K2_per_mol_of_atoms": 0.56, "density_g_per_cm3": 5.76, "volume_Å3_per_atom": 22.63, "magnetic_order": "none", "formation_energy_with_spin_orbit_eV_per_atom": -0.231, "band_gap_with_spin_orbit_eV": 0.0, "states_at_fermi_level_with_spin_orbit_per_eV_per_atom": 0.23, "dimensions_of_bonding": 3, "is_polar": false, "nearest_neighbours_Å": {"Cu–Se": 2.4, "Sb–Se": 2.61}, "neighbours": {"Cu1": "4 Se at 2.41 Å [CuSe₄ tetrahedron, angles 102 to 113°]", "Cu2": "4 Se at 2.40 Å [CuSe₄ tetrahedron, angles 107 to 114°]", "Sb": "4 Se at 2.61 Å [SbSe₄ tetrahedron]", "Se": "3 Cu (2 at 2.40 and 1 at 2.41 Å) and 1 Sb at 2.61 Å"}, "shortest_distances_of_other_pairs_Å": {"Cu–Cu": 4.0, "Cu–Sb": 4.0}, "lowest_mixture_of_other_formulas": [{"formula": "CuSe", "space_group": "P-3m1", "share_of_atoms": 0.5, "formation_energy_eV_per_atom": -0.203, "structure_is_from": "our own calculations"}, {"formula": "CuSbSe2", "space_group": "Pnma", "share_of_atoms": 0.5, "formation_energy_eV_per_atom": -0.251, "structure_is_from": "the Materials Project"}], "energy_above_that_mixture_meV_per_atom": -6}, "measured": ["Measured at an unlisted temperature: a = 5.661 Å and c = 11.280 Å (Zeitschrift für Kristallographie 209, 685, 1994; COD 8104120). The relaxed volume is 0.2% larger. In the measured cell, the relaxed fractional coordinates put every atom within 0.07 Å of its measured place.", "The measured enthalpy of formation is −0.231 eV per atom, at 298 K, by electromotive force measurements, taken here to be of the form with space group I-42m (quoted by Babanly et al., Condensed Matter and Interphases, 2024).", "The measured band gap is about 0.29 eV, a direct gap, at room temperature, by diffuse reflectance, on a polycrystal, taken here to be of the form with space group I-42m (Wei et al., Journal of Materials Chemistry A, 2014).", "The measured hole mass is 1.1 mₑ, a density-of-states mass, at 300 K, from the Seebeck and Hall coefficients, on a polycrystal (Wei et al., Journal of Materials Chemistry A, 2014).", "The measured longitudinal speed of sound is 3.98 km/s, at room temperature, on a polycrystal of 96.6% density (Zhang et al., Journal of Materials Chemistry A, 2019).", "The measured transverse speed of sound is 2.01 km/s, at room temperature, on a polycrystal of 96.6% density (Zhang et al., Journal of Materials Chemistry A, 2019).", "The measured Debye temperature is 238 K, from room-temperature speeds of sound, on a polycrystal of 96.6% density (Zhang et al., Journal of Materials Chemistry A, 2019).", "The measured thermal conductivity of the lattice is about 3.11 W/(m K), at 300 K, by laser flash, on a polycrystal (Zhao et al., Nanomaterials, 2023).", "A measured enthalpy of formation is usually for about 298 K, and from the elements in their standard states. It includes zero-point motion and the heat that the compound and its elements take up from 0 K, which a calculated formation energy leaves out.", "A measured gap includes the effects of vibrations and of spin–orbit coupling, which usually narrow it, and an optical one is lower again by the exciton's binding. Where the gap is indirect, a value that isn't said to be direct or indirect may be the lowest direct gap.", "Measured: band gap 0.3 eV (direct, approximate).", "Measured: band gap 0.31 eV (300 K, reported gaps scatter widely, probably defects, absorption).", "Measured: density 6 g/cm³ (298 K, pycnometric).", "Measured: formation enthalpy -178 kJ/mol, or -0.231 eV per atom (at 298 K, by electromotive force measurements).", "Measured: formation enthalpy -0.2314 eV/atom (298 K, EMF).", "Measured: formation enthalpy -178.6 kJ/mol (powder, 298 K, EMF).", "Measured: volume 22.59 Å³/atom (diffraction)."], "notes_on_the_results": {"notes": ["Through its 4 Se, each Cu shares corners with 8 Cu (Cu–Se–Cu 113°) and 4 Sb. Through its 4 Se, Sb shares corners with 12 Cu.", "Learned potentials relaxed some other structures of this formula and put them higher, and DFT didn't calculate them, so one may still be lower. The nearest are in space groups Pmn2_1 and R3m, and are estimated to lie about 10 and 125 meV per atom higher.", "The relaxed crystal is itself among the listed phases, one from the Materials Project, and the Materials Project or the COD lists a sample in its space group.", "No lower state came from starting with parallel spins.", "It has no gap, as the valence and conduction bands overlap, by at least 0.48 eV.", "With spin–orbit coupling it has no gap, as the valence and conduction bands overlap by at least 0.50 eV. Without it there is none, as they overlap by at least 0.48 eV. The two overlaps come from different k-points, so a change in them needn't all be the coupling's."]}, "run_times": {"relaxation_and_ground_state": ["r²SCAN single point, 5 runs (8 atoms): from 10 s (200 k-points, light settings) to 24 s (600 k-points) on 4 vCPUs (AMD EPYC), summing to 79 s.", "r²SCAN relaxation (8 atoms, 200 k-points, 3 steps): 14 s on 4 vCPUs (AMD EPYC).", "r²SCAN single point with band energies, 3 runs (8 atoms, 245 k-points): from 11 s (bands at 11 k-points) to 20 s (bands at 114 k-points) on 4 vCPUs (AMD EPYC), summing to 43 s.", "r²SCAN single point with band energies (8 atoms, 245 k-points, bands at 392 k-points): 24 s on 16 vCPUs (AMD EPYC).", "r²SCAN single point with density of states (8 atoms, 5×5×5 k-mesh, 10×10×10 k-mesh for the density of states): 16 s on 4 vCPUs (AMD EPYC).", "r²SCAN+SOC single point with density of states (8 atoms, 5×5×5 k-mesh, 10×10×10 k-mesh for the density of states): 28 s on 16 vCPUs (AMD EPYC).", "r²SCAN+SOC single point with band energies (8 atoms, 5×5×5 k-mesh, bands at 11 k-points): 16 s on 16 vCPUs (AMD EPYC).", "Together these used 28 vCPU-minutes."]}}